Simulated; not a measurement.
{"formula": "C17H14CuN3S", "space_group": "P-1", "property": "relaxed structure and formation energy", "method": {"name": "r²SCAN+rVV10", "program": "dft", "known_error": "On molecular and organic crystals with hydrogen in our tests, none with a Hubbard U, it put 14 formation energies 0.1 eV per atom below their measured enthalpies, and made volumes 5% too small, on average. Its competing phases and elements may have used any of our builds. Put on one zero, their energies agreed within 0.13 meV per atom in nine of ten, but about one magnetic run in fifty ended in another state."}, "notes": ["The hull is built from a list of measured and predicted phases of these elements, in the same method. Most of those were relaxed by a learned potential and then loosely by DFT, which in a few left the potential's cell as it was.", "In our tests the cohesive energies of 22 transition metals missed by 0.4 eV per atom on average, and a compound carries its elements' errors in proportion.", "The formation energy leaves out zero-point energy, which matters with so much hydrogen.", "An organic compound can lie far above the hull and still keep, since its bonds change only over high barriers.", "The groups are judged by their atoms' distances, and leave out bonds to metals.", "A label such as N1 counts that element's sites, in the structure's order.", "Our list of phases has no other structure of this formula, so none was compared.", "r²SCAN+rVV10 puts Cu's and Ag's filled d levels too high, so such a compound's gap is typically 0.6 to 1.1 eV too narrow, and can close."], "structure": {"cell": {"a": 5.911, "b": 9.748, "c": 12.637, "alpha": 90.62, "beta": 103.54, "gamma": 97.98}, "sites": [["N", "2i", 0.0331, 0.4373, 0.2269], ["N", "2i", 0.307, 0.5072, 0.6586], ["N", "2i", 0.4044, 0.36, 0.0538], ["H", "2i", 0.0136, 0.9516, 0.3996], ["H", "2i", 0.0447, 0.1923, 0.4463], ["H", "2i", 0.0993, 0.6533, 0.2181], ["H", "2i", 0.1322, 0.5938, 0.3513], ["H", "2i", 0.1485, 0.1725, 0.9033], ["H", "2i", 0.2147, -0.0047, 0.114], ["H", "2i", 0.2495, 0.2271, 0.2028], ["H", "2i", 0.2464, 0.3061, 0.7099], ["H", "2i", 0.3425, 0.4348, 0.8161], ["H", "2i", 0.3699, 0.9484, 0.3298], ["H", "2i", 0.3405, 0.2044, 0.5906], ["H", "2i", 0.4459, 0.873, 0.7484], ["H", "2i", 0.4067, 0.3561, 0.4407], ["H", "2i", 0.4744, 0.1083, 0.8305], ["Cu", "2i", 0.1385, 0.4193, 0.0926], ["C", "2i", 0.0243, 0.5776, 0.2676], ["C", "2i", 0.0715, 0.0233, 0.1458], ["C", "2i", 0.0898, 0.154, 0.1941], ["C", "2i", 0.0851, 0.661, 0.7306], ["C", "2i", 0.1099, 0.8051, 0.5221], ["C", "2i", 0.0977, 0.8056, 0.7692], ["C", "2i", 0.1428, 0.8862, 0.4357], ["C", "2i", 0.1323, 0.0711, 0.8639], ["C", "2i", 0.2258, 0.6233, 0.6529], ["C", "2i", 0.2284, 0.4111, 0.7339], ["C", "2i", 0.2724, 0.718, 0.5676], ["C", "2i", 0.2999, 0.9022, 0.7772], ["C", "2i", 0.3165, 0.0341, 0.8238], ["C", "2i", 0.3421, 0.8836, 0.3959], ["C", "2i", 0.4325, 0.6531, 0.9814], ["C", "2i", 0.4708, 0.7143, 0.5258], ["C", "2i", 0.5052, 0.7978, 0.4412], ["S", "2i", 0.2093, 0.6687, 0.0351]], "relaxed_in": "r²SCAN+rVV10", "before_relaxation": {"source": "a measured one from the Crystallography Open Database", "space_group": "P-1", "cell": {"a": 6.008, "b": 10.165, "c": 12.76, "alpha": 91.83, "beta": 102.25, "gamma": 98.26}, "sites": [["N", "2i", 0.0186, 0.4277, 0.2249], ["N", "2i", 0.3009, 0.5205, 0.6478], ["N", "2i", 0.3972, 0.3572, 0.0469], ["H", "2i", 0.0238, 0.9354, 0.4102], ["H", "2i", 0.0276, 0.1959, 0.4495], ["H", "2i", 0.0541, 0.6293, 0.217], ["H", "2i", 0.1095, 0.5857, 0.3356], ["H", "2i", 0.1488, 0.1438, 0.8965], ["H", "2i", 0.1877, 0.003, 0.1217], ["H", "2i", 0.2189, 0.2131, 0.2038], ["H", "2i", 0.2468, 0.3357, 0.7018], ["H", "2i", 0.3399, 0.4472, 0.7954], ["H", "2i", 0.3475, 0.9361, 0.3413], ["H", "2i", 0.3868, 0.2007, 0.5926], ["H", "2i", 0.4277, 0.8747, 0.7542], ["H", "2i", 0.4399, 0.3347, 0.4533], ["H", "2i", 0.4501, 0.083, 0.8333], ["Cu", "2i", 0.1251, 0.4113, 0.0868], ["C", "2i", 0.0063, 0.5652, 0.2657], ["C", "2i", 0.0642, 0.0281, 0.1465], ["C", "2i", 0.081, 0.1548, 0.1945], ["C", "2i", 0.0907, 0.6651, 0.7307], ["C", "2i", 0.102, 0.8025, 0.5218], ["C", "2i", 0.1026, 0.8038, 0.7713], ["C", "2i", 0.1329, 0.8821, 0.4379], ["C", "2i", 0.1355, 0.059, 0.864], ["C", "2i", 0.2208, 0.6298, 0.6481], ["C", "2i", 0.2361, 0.4256, 0.7258], ["C", "2i", 0.2595, 0.7211, 0.5632], ["C", "2i", 0.3039, 0.8974, 0.78], ["C", "2i", 0.316, 0.022, 0.8267], ["C", "2i", 0.3244, 0.8817, 0.3964], ["C", "2i", 0.4439, 0.6521, 0.9874], ["C", "2i", 0.4522, 0.7198, 0.52], ["C", "2i", 0.484, 0.8003, 0.4364], ["S", "2i", 0.2216, 0.6686, 0.0418]]}}, "values": {"formation_energy_eV_per_atom": 0.037, "energy_above_hull_meV_per_atom": 221, "cohesive_energy_eV_per_atom": 5.11, "band_gap_eV": 1.18, "gap_is_direct": true, "least_direct_gap_eV": 1.18, "density_g_per_cm3": 1.69, "volume_Å3_per_atom": 9.73, "magnetic_order": "none", "covalent_groups_of_non_metals_per_formula_unit": {"C16H14N2": 1, "CNS": 1}, "dimensions_of_bonding": 1, "is_polar": false, "nearest_neighbours_Å": {"H–C": 1.08, "N–C": 1.17, "C–C": 1.39, "C–S": 1.64, "N–Cu": 1.91}, "neighbours": {"N1": "2 C at 1.30 and 1.47 Å (114° apart) and 1 Cu at 1.96 Å", "N2": "2 C at 1.29 and 1.45 Å (116° apart)", "N3": "1 C at 1.17 Å and 1 Cu at 1.91 Å (C–N–Cu 167°)", "H1, H2, H3, H4, H5, H6, H7, H8, H9, H10, H11, H12, H13 and H14": "1 C at 1.08 to 1.10 Å", "Cu": "2 N at 1.91 and 1.96 Å (136° apart) and 2 S at 2.34 and 2.55 Å [CuN₂S₂, with angles of 97 to 136°]", "C1 and C10": "2 H at 1.09 to 1.10 Å (107 to 108° apart), 1 N at 1.45 to 1.47 Å and 1 C at 1.51 Å (N–C–C 108 to 109°)", "C2, C3, C5, C7, C8, C12, C13, C14, C16 and C17": "1 H at 1.08 Å and 2 C at 1.39 to 1.40 Å (C–C–C 120 to 121°)", "C4 and C9": "1 N at 1.29 to 1.30 Å and 2 C at 1.47 to 1.50 Å", "C6 and C11": "3 C at 1.40 to 1.48 Å", "C15": "1 N at 1.17 Å and 1 S at 1.64 Å (N–C–S 178°)", "S": "1 C at 1.64 Å and 2 Cu at 2.34 and 2.55 Å"}, "shortest_distances_of_other_pairs_Å": {"Cu–Cu": 3.1}, "lowest_mixture_of_other_formulas": [{"formula": "C", "share_of_atoms": 0.442}, {"formula": "NH3", "space_group": "P2_13", "share_of_atoms": 0.259, "formation_energy_eV_per_atom": -0.365, "structure_is_from": "the Materials Project"}, {"formula": "CH4", "space_group": "I-43m", "share_of_atoms": 0.15, "formation_energy_eV_per_atom": -0.258, "structure_is_from": "the Materials Project"}, {"formula": "(NH4)2S", "space_group": "Fm-3m", "share_of_atoms": 0.102, "formation_energy_eV_per_atom": -0.377, "structure_is_from": "OQMD"}, {"formula": "Cu3S2", "space_group": "P-42_1m", "share_of_atoms": 0.046, "formation_energy_eV_per_atom": -0.267, "structure_is_by_analogy": true}], "energy_above_that_mixture_meV_per_atom": 221}, "measured": ["Measured at 298 K: a = 6.008 Å, b = 10.165 Å, c = 12.760 Å, α = 91.83°, β = 102.25° and γ = 98.26° (Jana et al., Dalton transactions, 2012; COD 7020174). The relaxed volume is 6.9% smaller. In the measured cell, the relaxed fractional coordinates put every atom but H within 0.20 Å of its measured place, and every H within 0.34 Å. A measured place of H is often rough, above all where it was found with X-rays, which hardly see H and put it too near the atom that it is bonded to. One C atom's nearest N in the measured crystal lies at 1.15 Å, and in the relaxed one those two lie 1.17 Å apart. Either the calculation or the measurement may be at fault, since published coordinates are often much less sure than the cell."], "notes_on_the_results": {"notes": ["DFT reaches this structure both by itself and after a learned potential has taken the relaxation's first steps. No distortion of lower symmetry was looked for, except any that an order of spins or orbitals brings, so the crystal may be unstable against one.", "Its volume ends 7% smaller than in the measured structure from which it began. The calculation leaves out thermal and zero-point expansion.", "Through its 2 N and 2 S, Cu shares an edge with 1 Cu. That count leaves out C.", "The strongest bonds, judged by their lengths, form chains, and the shortest contact between those is H–H at 2.02 Å. Between atoms other than H it is C–C at 3.46 Å.", "The formation energy is relative to N₂ molecules, H₂ molecules, fcc Cu, graphite and orthorhombic S₈.", "No moments survive from a start with parallel spins.", "The band gap is direct, at the zone-boundary point k = (0.5, −0.5, 0). Here k is in the reciprocal axes of the conventional cell."]}, "run_times": {"relaxation_and_ground_state": ["The learned potential PET-MAD, first guess at the structure, which DFT may not use (72 atoms): 96 s on 4 vCPUs (AMD EPYC).", "r²SCAN+rVV10 single point, 2 runs (72 atoms, 16 k-points, spin-polarised): 19 to 21 s each on 16 vCPUs (AMD EPYC).", "r²SCAN+rVV10 relaxation, 5 runs (72 atoms): from 13 s (16 k-points, 2 steps) to 47 s (16 k-points, 15 steps) on 16 vCPUs (AMD EPYC), summing to 2.5 min.", "r²SCAN+rVV10 single point with band energies, 3 runs (72 atoms, 16 k-points): from 16 s (bands at 15 k-points) to 42 s (bands at 86 k-points) on 16 vCPUs (AMD EPYC), summing to 76 s.", "Together these used 77 vCPU-minutes."]}}